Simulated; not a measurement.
{"formula": "Ca2Rh2GeSi", "space_group": "P4mm", "property": "relaxed structure and formation energy", "method": {"name": "r²SCAN", "program": "dft", "known_error": "On alloys and other crystals with few anions or none in our tests, it missed measured formation enthalpies by 0.05 eV per atom and volumes by 1.5% on average. Its competing phases and elements may have used any of our builds. Put on one zero, their energies agreed within 0.13 meV per atom in nine of ten, but about one magnetic run in fifty ended in another state."}, "notes": ["A learned potential took the relaxation's first steps, and DFT finished it. No distortion of lower symmetry was looked for, except any that an order of spins or orbitals brings, so the crystal may be unstable against one.", "The hull is built from a list of measured and predicted phases of these elements, in the same method. Most of those were relaxed by a learned potential and then loosely by DFT, which in a few left the potential's cell as it was.", "In our tests the cohesive energies of 22 transition metals missed by 0.4 eV per atom on average, and a compound carries its elements' errors in proportion.", "The states at the Fermi level are averaged over about 0.1 eV.", "A label such as Ca1 counts that element's sites, in the structure's order.", "The formation energy is relative to fcc Ca, fcc Rh, diamond Ge and diamond Si.", "Our list of phases has no other structure of this formula, so none was compared."], "values": {"formation_energy_eV_per_atom": -0.857, "energy_above_hull_meV_per_atom": 48, "cohesive_energy_eV_per_atom": 4.79, "band_gap_eV": 0.0, "states_at_fermi_level_per_eV_per_atom": 0.46, "unenhanced_sommerfeld_coefficient_mJ_per_K2_per_mol_of_atoms": 1.1, "density_g_per_cm3": 5.39, "volume_Å3_per_atom": 19.87, "magnetic_order": "none", "dimensions_of_bonding": 3, "is_polar": true, "nearest_neighbours_Å": {"Rh–Si": 2.4, "Rh–Ge": 2.52, "Ca–Rh": 3.04, "Ca–Ge": 3.06}, "neighbours": {"Ca1": "4 Rh at 3.04 Å, 4 Si at 3.10 Å, 2 Ge at 3.28 and 3.65 Å and 4 Ca at 3.79 Å", "Ca2": "4 Ge at 3.06 Å, 4 Rh at 3.10 Å, 2 Si at 3.41 and 3.53 Å and 4 Ca at 3.79 Å", "Rh": "2 Si at 2.40 Å, 2 Ge at 2.52 Å, 4 Rh at 2.93 Å and 4 Ca (2 at 3.04 and 2 at 3.10 Å)", "Ge": "4 Rh at 2.52 Å and 5 Ca (4 at 3.06 and 1 at 3.28 Å) [1 more Ca at 3.65 Å]", "Si": "4 Rh at 2.40 Å and 5 Ca (4 at 3.10 and 1 at 3.41 Å) [1 more Ca at 3.53 Å]"}, "shortest_distances_of_other_pairs_Å": {"Ge–Si": 3.95}, "lowest_mixture_of_other_formulas": [{"formula": "Ca3Rh2Ge2", "space_group": "Pbcm", "share_of_atoms": 0.583, "formation_energy_eV_per_atom": -0.805, "structure_is_from": "Alexandria"}, {"formula": "CaRh2Si2", "space_group": "I4/mmm", "share_of_atoms": 0.417, "formation_energy_eV_per_atom": -1.046, "structure_is_from": "the Materials Project"}], "energy_above_that_mixture_meV_per_atom": 48}, "structure": {"cell": {"a": 4.146, "c": 6.937}, "sites": [["Ca", "1a", 0, 0, 0], ["Ca", "1b", 0.5, 0.5, 0.3456], ["Rh", "2c", 0.5, 0, 0.6788], ["Ge", "1a", 0, 0, 0.4734], ["Si", "1b", 0.5, 0.5, 0.8546]], "relaxed_in": "r²SCAN", "before_relaxation": {"source": "a calculated one from the Open Quantum Materials Database", "space_group": "P4mm", "cell": {"a": 4.165, "c": 6.947}, "sites": [["Ca", "1a", 0, 0, 0], ["Ca", "1b", 0.5, 0.5, 0.3411], ["Rh", "2c", 0.5, 0, 0.6774], ["Ge", "1a", 0, 0, 0.4686], ["Si", "1b", 0.5, 0.5, 0.8564]]}}, "notes_on_the_results": {"notes": ["No lower state came from starting with parallel or opposed spins."]}, "run_times": {"relaxation_and_ground_state": ["The learned potential PET-MAD, first guess at the structure, which DFT may not use (6 atoms): 11 s on 4 vCPUs (AMD EPYC).", "r²SCAN single point, 11 runs: from 8 s (6 atoms, 288 k-points, light settings) to 21 s (12 atoms, 147 k-points, spin-polarised, light settings) on 4 vCPUs (AMD EPYC), summing to 2.5 min.", "r²SCAN single point (12 atoms, 144 k-points, spin-polarised, light settings): 14 s on 16 vCPUs (AMD EPYC).", "r²SCAN relaxation (6 atoms, 300 k-points, 6 steps): 16 s on 4 vCPUs (AMD EPYC).", "r²SCAN single point with band energies (6 atoms, 384 k-points, bands at 186 k-points): 19 s on 4 vCPUs (AMD EPYC).", "Together these used 17 vCPU-minutes."]}}